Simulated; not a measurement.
{"formula": "MgHf2Pt9", "space_group": "P4/mmm", "property": "Bader charges", "method": {"name": "r²SCAN, with Bader's analysis of the density", "program": "our DFT code", "known_error": "In our tests on over 100 crystals, our DFT code's and VASP's mean charges of an element differed by 0.01 e in the median, and by about 0.3 e at most, in perchlorates, where our DFT code's match a calculation with all the electrons."}, "notes": ["Sites are numbered by element in the order of the structure's list, and are given only where an element's atoms differ by 0.05 e or more.", "A Bader charge is not an oxidation state: in a salt it's usually smaller, and in an alloy it also counts how the atoms share the space.", "Our own script averages the atoms' charges, and gives any maximum of the density on a bond between two like atoms of a non-metal or metalloid to those atoms.", "Electrons between the atoms, as in an electride, count as an atom's unless the density has a maximum there.", "The values leave out spin–orbit coupling."], "values": {"mean_charges_e": {"Mg": 1.65, "Hf": 2.0, "Pt": -0.63}, "charges_of_unlike_sites_e": {"Pt1": -0.58, "Pt2": -0.63, "Pt3": -0.65, "Pt4": -0.63}, "mean_basin_volumes_Å3": {"Mg": 5.0, "Hf": 11.2, "Pt": 18.0}}, "structure": {"cell": {"a": 3.986, "c": 11.905}, "sites": [["Mg", "1a", 0, 0, 0], ["Hf", "2g", 0, 0, 0.3275], ["Pt", "1c", 0.5, 0.5, 0], ["Pt", "2e", 0, 0.5, 0.5], ["Pt", "2h", 0.5, 0.5, 0.3327], ["Pt", "4i", 0, 0.5, 0.1649]], "relaxed_in": "r²SCAN", "starting_structure": "a calculated one from the Alexandria database"}, "ground_state": {"method": "r²SCAN", "program": "our DFT code", "energy_above_hull_meV_per_atom": 0, "magnetic_order": "none"}, "run_times": {"this_property": ["Our DFT code, r²SCAN single point with Bader charges (12 atoms, 486 k-points): 42 s on 4 vCPUs (AMD EPYC)."]}}